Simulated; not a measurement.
{"formula": "FeSb2S4", "space_group": "Pnma", "property": "sound speeds, the Debye temperature, and rough estimates of the thermal conductivity", "method": {"name": "Christoffel's equation for sound, starting from the crystal as relaxed in MS2", "program": "VASP 6.6.1", "run_in": "MS2", "by_quantity": ["Debye temperature, longitudinal speed of sound, transverse speed of sound: MS2, from the elastic constants"], "in_general": "The elastic constants, from strained cells in the ground state's own method, give the speeds and the Debye temperature. Cahill's model gives the conductivity of a glass, and Slack's formula a rough one for the crystal, with no scattering calculated and the anharmonicity guessed from Poisson's ratio. In our test on 51 measured crystals, with r²SCAN's elastic constants, Slack's was typically off by a factor of 2.6, either way. The ground state's own program gives the stresses. Our own scripts fit the elastic constants to them, and apply the published formulas."}, "structure": {"cell": {"a": 11.182, "b": 3.656, "c": 13.678}, "sites": [["Fe", "4c", 0.1694, 0.25, 0.1588], ["Sb", "4c", 0.0373, 0.25, 0.6114], ["Sb", "4c", 0.3526, 0.25, 0.4237], ["S", "4c", 0.0868, 0.25, 0.3113], ["S", "4c", 0.2137, 0.25, 0.7195], ["S", "4c", 0.2695, 0.25, 0.0123], ["S", "4c", 0.4426, 0.25, 0.5958]], "relaxed_in": "MS2", "starting_structure": "a measured one from the Crystallography Open Database"}, "values": {"longitudinal_sound_speed_of_a_polycrystal_in_km/s": 4.29, "shear_sound_speed_of_a_polycrystal_in_km/s": 2.62, "Debye_mean_of_the_sound_speeds_in_km/s": 2.86, "highest_sound_speed_in_any_direction_in_km/s": 5.2, "lowest_sound_speed_in_any_direction_in_km/s": 2.15, "acoustic_impedance_of_a_polycrystal_in_MRayl": 21.8, "Debye_temperature_from_the_elastic_constants_in_K": 314, "least_lattice_thermal_conductivity_at_300_K_by_Cahill's_model_in_W/(m_K)": 0.68, "lattice_thermal_conductivity_at_300_K_by_Slack's_formula_in_W/(m_K)": 3.6}, "notes_on_the_results": {"notes": ["Sound, from the elastic constants by VASP's MS2: in a polycrystal 4.29 km/s lengthwise and 2.62 in shear, from a bulk modulus of 47.0 GPa, a shear modulus of 35.0 GPa and a density of 5.08 g/cm³. Its acoustic impedance is 21.8 MRayl.", "The three waves' speeds in km/s are 3.94, 3.00 and 2.50 along a; 5.20, 3.00 and 2.84 along b; 3.47, 2.84 and 2.50 along c. Over all directions they range from 2.15 to 5.20.", "Debye temperature: 314 K, from a mean speed of 2.86 km/s, which is over the single crystal's directions and weights the slowest waves most.", "Cahill's model gives 0.68 W/(m K) at 300 K for the conductivity that its lattice would have as a glass, which is roughly the least that it could have.", "Slack's formula gives 3.6 W/(m K) at 300 K, for 28 atoms in the primitive cell and a Grüneisen parameter of 1.29, which is only guessed from Poisson's ratio, 0.20. No scattering of phonons was calculated."]}, "run_times": {"this_calculation": ["The learned potential PET-OMat, finite-difference Hessian to precondition DFT's relaxation, 7 runs (28 atoms): 13 to 16 s each on 4 vCPUs, summing to 1.7 min.", "VASP, MS2 relaxation in a fixed cell for the elastic constants, 7 runs (28 atoms, 108 k-points): from 24 min (2 steps) to 3.0 h (11 steps) on 32 vCPUs, summing to 12 h.", "VASP, MS2 single point for the elastic constants (28 atoms, 108 k-points): 30 min on 16 vCPUs (AMD EPYC).", "Together these used 390 vCPU-hours."]}}